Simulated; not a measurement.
{"formula": "La2CoGa6", "space_group": "Fm-3m", "property": "surface energy and work function", "of": {"face": "(1 1 1)", "termination": "3 Ga, with La at 0.16 Å beneath it as cut"}, "method": {"name": "r²SCAN on a slab", "program": "dft", "known_error": "In our r²SCAN tests on four faces of Fe and Ni, work functions were 0.25 to 1.0 eV too low, and Fe's mean surface energy matched measurement; other magnets' are untested."}, "notes": ["The slab was started in the crystal's magnetic order, and no other was tried at the face.", "The surface stress is rough: in our test on one face of a metal, it went from 0.8 to 1.9 N/m with the mesh and the thickness.", "The moments are sizes, for each element's outermost atoms, however deep those lie. Each is within a sphere whose radius is about 0.4 of its atom's shortest bond, so a change in that bond at the face changes the value by that alone.", "The cut breaks 17.6 Ga–Ga (2.76 Å) and 17.6 La–Ga (3.15 Å) bonds per nm², for the two new faces together.", "The slab is bare and stoichiometric. A learned potential (PET-OMat) chose its cut and starting positions, from which r²SCAN relaxed it. A reconstruction may have been missed, and no other thickness was tried.", "The remaining notes are on the crystal's structure and ground state.", "r²SCAN puts the magnetic metals Cr, Fe and Co too low in energy beside many of their compounds, so one that has been made can seem unstable, most of all where that element is among its competing phases."], "caution": "The crystal's structure or ground state is in some doubt; see the notes after the results.", "structure": {"cell": {"a": 8.884}, "sites": [["La", "8c", 0.25, 0.25, 0.25], ["Co", "4a", 0, 0, 0], ["Ga", "24e", 0.2802, 0, 0]], "relaxed_in": "r²SCAN", "starting_structure": "a calculated one from the Alexandria database", "slab": {"atoms": 36, "thickness_A": 10.3, "surface_cell": {"a": 6.28, "b": 10.88, "gamma": 90.0}}}, "values": {"surface_energy_J_per_m2": 1.16, "work_function_eV": 3.74, "tensile_surface_stress_averaged_over_directions_N_per_m": 0.5, "outer_atoms_move_out_from_slab_middle_A": {"Ga": -0.13}, "moment_within_spheres_of_topmost_atoms_μB": {"Co": 1.23}, "their_moment_within_spheres_in_the_crystal_μB": {"Co": 0.6}}, "ground_state": {"method": "r²SCAN", "program": "dft", "energy_above_hull_meV_per_atom": 69, "magnetic_order": "antiferromagnetic", "kind_of_order_is_decided_in_this_method": false}, "notes_on_the_results": {"notes": ["The remaining notes are on the crystal's structure and ground state.", "The magnetic order is undecided, since the lowest states are too close to rank with confidence. Only some starts reach its moments, and DFT often gives such a metal moments that the real one lacks, so this one's may not be real."]}, "run_times": {"this_property": ["The learned potential PET-OMat, first guess at the structure, which DFT may not use (18 atoms): 8 s on 4 vCPUs (AMD EPYC).", "The learned potential PET-OMat, screening and relaxations of candidate slabs, 4 runs (at most 96 atoms): from 45 s (1 face) to 97 s (6 faces) on 16 vCPUs, summing to 4.3 min.", "r²SCAN relaxation in a fixed cell, 4 runs (spin-polarised, cell with vacuum): from 80 s (36 atoms, 24 k-points, 5 steps) to 13 min (72 atoms, 18 k-points, 9 steps) on 16 vCPUs (AMD EPYC), summing to 19 min.", "r²SCAN single point, 8 runs (spin-polarised): from 36 s (18 atoms, 648 k-points) to 8.8 min (72 atoms, 45 k-points, cell with vacuum) on 16 vCPUs, summing to 19 min.", "Together these used 11 vCPU-hours.", "These runs were for 4 cuts of its faces together."]}}